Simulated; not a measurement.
{"formula": "SrIrZnSn2", "space_group": "P4/nmm", "property": "Mössbauer parameters", "of": {"nucleus": "193Ir"}, "method": {"name": "r²SCAN", "program": "dft", "known_error": "These runs use's own PAW data, which differ from the ground state's."}, "notes": ["Spin–orbit coupling is left out, which can move the gradients at and beside Ir and Sn. In our tests it moved some heavy elements' by next to nothing, and Bi's in Bi₂Se₃ by over half."], "structure": {"origin_choice": 2, "cell": {"a": 4.596, "c": 11.061}, "sites": [["Sr", "2c", 0.25, 0.25, 0.2524], ["Ir", "2c", 0.25, 0.25, 0.6219], ["Zn", "2a", 0.75, 0.25, 0], ["Sn", "2b", 0.75, 0.25, 0.5], ["Sn", "2c", 0.25, 0.25, 0.8579]], "relaxed_in": "r²SCAN", "starting_structure": "a calculated one from the Open Quantum Materials Database"}, "values": {"sites": {"Ir": {"isomer_shift_mm_per_s": 0.22, "quadrupole_splitting_mm_per_s": -0.91, "Vzz_1e21_V_per_m2": -5.87, "asymmetry": 0, "Vzz_axis": "along c (towards a neighbouring Sn)"}}}, "ground_state": {"method": "r²SCAN", "program": "dft", "energy_above_hull_meV_per_atom": 33, "magnetic_order": "none"}, "notes_on_the_results": {"notes": ["The parameters are for atoms at rest. Velocities are for the γ ray of 73 keV. The splitting has the sign of eQVzz, for the ground level's tabulated quadrupole moment Q of +751 mb (Stone, IAEA, INDC(NDS)-0833, 2021).", "By Löwdin's projections in the DFT code, Ir's d orbitals hold 8.28 electrons, and dxy + dx²−y² − (dxz + dyz)/2 − dz² is −0.01, with z along the axis of Vzz. These counts move charge from anions to cations, so they compare only between sites with like neighbours, and to about 0.03 electron. A positive imbalance makes Vzz more positive, but uneven p orbitals, which aren't counted, often outweigh it.", "The isomer shift is against Ir metal, from the density at the nucleus by a straight line that is fitted to the measured shifts of 7 sites. So few sites make the known error itself unsure, and five of them are complex ions, which we calculated in salts of our own choice."]}, "run_times": {"this_property": ["r²SCAN single point with electric field gradients (10 atoms, 1,620 k-points): 54 s on 4 vCPUs (Intel Xeon).", "r²SCAN single point with electric field gradients on a coarser k-mesh as a check (10 atoms, 784 k-points): 43 s on 4 vCPUs (Intel Xeon).", "r²SCAN single point (10 atoms, 384 k-points): 27 s on 4 vCPUs (AMD EPYC).", "Together these used 8.3 vCPU-minutes."]}}